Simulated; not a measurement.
{"material": "amorphous SiO₂/largely crystalline HfO₂ with an oxide layer of 50% Dy and 50% In, at 3.6×10¹⁴ cations/cm²", "family": "thinner and thicker dipole layers between amorphous silica and largely crystalline hafnia", "design": {"dopant": "Dy", "codopant": "In", "share": 50, "cations": 4}, "added_cations_1e14_per_cm2": {"Dy": 1.81, "In": 1.81}, "method": "Learned potentials made this structure. NEP89 quenched the two films, and PET-MAD relaxed them, and then, with every mass set to 25 u, melted the middle of the stack at 5000 K, held it at 3200 K for 4.5 ps, cooled it to 1400 K in 9 ps and then to 100 K, and relaxed it. r²SCAN in our DFT code at 500 eV (PAW, Γ point, dipole correction) then relaxed it for up to 12 steps, towards 0.12 eV/Å. Atoms tagged 0 stayed where the potentials put them, and those tagged 2 moved as one body. The undoped stacks' and crystalline oxides' values were calculated beforehand in our DFT code, with the same PAW files. A threshold shift is the vacuum step of a blank, which is the same stack with a layer of HfO₂, less this stack's. The learned potential is poor for open 4f shells, so it melted Y in place of Dy, and only the DFT relaxation tells the two apart. There Dy is trivalent, with its 4f electrons held in the core, so their levels are left out of the gap. The blank's layer has as many cations as this one. What HSE06 adds to the blank is taken from a blank with eight. No cell was tested for whether bonds still join the silica to the hafnia.", "check_against_measurements": "At this dose the method failed its check. With La, Al and Y, mean shifts from the blank were 0.165 V off, where predicting no shift gives 0.166, though the three came out in the measured order. From the stack with no layer, which wasn't the check's zero, they were 0.05 V off. The measured values were interpolated or scaled from other doses, and the other elements and quantities are unchecked at this one. Measured with Dy alone, in other stacks: about −0.25 V from a 1 nm cap, of which an unknown share reached the interface (Van Elshocht et al., Journal of Vacuum Science and Technology B 27, 209, 2009). No measured shift was compared for In.", "limits": "There is no silicon channel, gate metal or fixed charge, and the layer was put at the interface by hand. The potentials have no explicit long-range electrostatics. PET-MAD's energies favour large dipoles more than r²SCAN's do, so it probably exaggerates differences between layers. The slab's free faces can set its gap. The melt's height is fixed by an assumed volume for each oxide, which the added thickness mostly repeats.", "note": "This is one small glass. Its step scatters from glass to glass by 0.6 to 1.2 V, depending on the layer, so only the mean of many is a prediction. A state's shares are as our DFT code divides it among the atoms, and another division would give other shares.", "caution": "Some of these results are doubtful; see the notes after them.", "zero_of_the_shifts": "The blank only adds HfO₂ to HfO₂, which should shift nothing, yet its vacuum step lies 0.21 ± 0.05 V from that of the stack with no layer, for an unknown cause. So the zero of these shifts is unsure by about that much, and those from the blank were mostly more negative than the measured ones. This layer's mean shift is negative from the blank and positive from the stack with no layer, so the calculation doesn't show which way it moves a threshold.", "threshold_shift_of_all_cells_V": {"mean": -0.118, "standard_error": 0.064, "cells": 128, "mean_from_the_stack_with_no_layer": 0.095}, "r2SCAN": {"vacuum_step_hafnia_less_silica_eV": -0.977, "slab_gap_eV": 3.439, "highest_filled_state_shares": {"Si": 0.0, "O": 0.95, "Hf": 0.05, "In": 0.0, "Dy": 0.0}, "lowest_empty_state_shares": {"Si": 0.03, "O": 0.54, "Hf": 0.06, "In": 0.35, "Dy": 0.02}, "threshold_shift_V": -0.175, "largest_force_left_eV_per_angstrom": 0.106, "dopants": {"Dy": {"effective_coordination_number": 5.69, "oxygen_bond_angstrom": 2.32, "share_of_its_oxygens_on_Si": 0.85, "share_of_its_oxygens_on_Hf": 0.54}, "In": {"effective_coordination_number": 4.67, "oxygen_bond_angstrom": 2.142, "share_of_its_oxygens_on_Si": 0.5, "share_of_its_oxygens_on_Hf": 0.7}}, "Si_O_Si_bridges": 37, "oxygens_on_one_Si": 22, "O_O_bonds": 0}, "structure_from_the_learned_potentials": {"cell_angstrom": [10.5, 10.5, 28.0], "elements": "Si O O O O Si O Si O O O O O O O O Si O O O O Si Si O Si Si Si Si O O O O O O O O O Si O O O Si Si O O O Si O Si Si Si Si O O Si O O O O O O O Si Si O O Si Si O Si O O Hf O O O Hf O O Hf O Hf Hf Hf O O O Hf Hf Hf O O O O O O O O O O O Hf O Hf Hf O O O Hf Hf O Hf O Hf O O O O O Hf Hf O O O O O Hf O O O O Hf Hf O Hf O O O O O O O Hf Hf O O In O O O O Dy In Dy", "tags": "1111100110011010000000000111011101111111110010011001101101101011000000012121111111212112121212121221222211211111112122222122211122122111222212221111111111", "positions_angstrom": [[0.241, 1.208, 12.776], [5.23, 4.206, 14.126], [7.043, 2.596, 15.272], [2.747, 7.852, 11.054], [4.193, 0.396, 10.377], [8.188, 0.898, 6.884], [1.486, 5.811, 5.235], [4.976, 1.876, 10.983], [7.742, 5.567, 14.199], [5.612, 6.841, 7.231], [10.018, 4.666, 8.494], [8.357, 3.448, 10.237], [7.205, 7.407, 16.888], [2.063, 1.444, 7.855], [8.736, 9.0, 10.45], [3.98, 1.221, 5.906], [5.26, 0.381, 6.477], [0.76, 6.857, 7.55], [5.217, 0.581, 8.078], [10.128, 4.132, 5.988], [8.543, 2.496, 7.211], [6.962, 6.324, 8.03], [1.515, 7.2, 6.144], [6.756, 0.891, 6.072], [4.861, 9.972, 9.186], [1.996, 6.382, 11.258], [9.359, 2.182, 10.485], [5.482, 2.834, 15.111], [9.312, 0.175, 5.91], [3.702, 2.621, 11.557], [6.579, 4.628, 11.889], [3.082, 5.531, 12.166], [3.102, 7.544, 6.358], [7.675, 9.597, 12.87], [5.783, 2.905, 9.988], [10.265, 10.2, 12.253], [6.239, 9.383, 9.807], [1.168, 7.261, 13.782], [1.596, 10.447, 10.087], [10.258, 1.679, 9.21], [6.639, 5.402, 9.375], [7.212, 6.161, 17.905], [1.259, 4.335, 5.948], [4.125, 8.691, 8.493], [1.518, 5.727, 9.87], [7.865, 5.227, 7.165], [2.407, 1.551, 6.225], [4.423, 9.538, 12.705], [6.413, 5.214, 13.404], [0.943, 5.465, 8.371], [9.067, 4.085, 7.243], [7.73, 9.151, 9.187], [4.671, 1.683, 14.285], [0.387, 9.993, 7.774], [8.717, 10.038, 11.7], [1.796, 3.009, 15.231], [1.448, 0.438, 5.529], [8.408, 0.979, 11.013], [0.872, 7.984, 16.872], [7.754, 7.709, 8.463], [10.474, 2.4, 11.664], [8.077, 10.421, 8.229], [6.847, 4.102, 10.363], [0.015, 8.883, 15.811], [0.643, 8.482, 5.591], [5.111, 9.277, 6.153], [0.287, 9.986, 6.151], [4.492, 8.036, 7.036], [2.027, 2.975, 5.491], [0.948, 0.635, 8.775], [1.867, 4.512, 7.451], [0.76, 6.58, 12.346], [8.395, 9.748, 21.227], [3.488, 4.809, 17.012], [4.514, 9.741, 22.713], [8.712, 2.704, 19.103], [9.898, 0.862, 18.702], [6.318, 0.958, 17.252], [8.816, 1.095, 16.963], [2.6, 2.909, 17.07], [4.779, 2.928, 16.565], [4.615, 7.969, 18.733], [0.56, 0.986, 22.324], [2.186, 9.719, 17.409], [7.28, 0.999, 20.943], [0.893, 10.243, 15.827], [6.029, 1.294, 12.026], [5.812, 0.994, 22.337], [2.246, 6.381, 16.923], [3.152, 6.232, 21.232], [5.871, 9.486, 18.528], [1.706, 9.734, 22.751], [8.963, 9.047, 16.072], [4.515, 6.236, 22.714], [3.366, 6.271, 19.071], [1.707, 6.231, 22.751], [6.634, 4.729, 17.344], [6.96, 6.248, 22.765], [1.71, 2.733, 22.75], [8.563, 5.909, 18.8], [4.565, 4.491, 20.749], [0.563, 7.984, 22.328], [4.561, 0.989, 20.752], [0.562, 4.484, 22.327], [2.548, 9.938, 11.746], [0.843, 10.09, 18.706], [4.518, 2.743, 22.706], [5.776, 6.757, 13.424], [7.37, 2.718, 17.321], [7.417, 9.787, 17.219], [3.438, 2.843, 19.022], [4.819, 1.013, 18.597], [9.12, 3.821, 16.767], [9.912, 4.35, 18.522], [9.808, 0.998, 20.74], [5.97, 2.772, 18.928], [9.812, 7.993, 20.744], [4.565, 7.984, 20.754], [9.765, 9.748, 22.698], [5.811, 4.494, 22.339], [8.398, 6.247, 21.232], [0.697, 2.43, 17.86], [7.283, 7.996, 20.947], [6.96, 2.745, 22.759], [6.957, 9.745, 22.756], [8.486, 9.929, 18.994], [4.837, 4.474, 18.597], [3.47, 8.073, 17.044], [2.034, 0.984, 20.936], [9.766, 6.242, 22.705], [0.995, 5.176, 17.806], [8.396, 2.748, 21.228], [3.151, 9.735, 21.234], [10.328, 7.945, 14.428], [5.86, 0.076, 13.591], [1.863, 0.996, 12.867], [9.809, 4.496, 20.743], [2.038, 7.983, 20.942], [7.282, 4.501, 20.948], [2.034, 4.484, 20.937], [9.852, 1.563, 14.03], [9.768, 2.744, 22.7], [5.813, 7.991, 22.341], [3.15, 2.736, 21.229], [6.432, 9.519, 15.239], [5.94, 6.374, 18.932], [10.268, 2.314, 15.8], [2.204, 8.492, 13.453], [3.251, 0.938, 17.186], [3.451, 9.72, 19.128], [1.922, 6.306, 14.867], [3.056, 3.387, 13.34], [4.004, 7.433, 12.861], [7.719, 7.757, 14.618]]}, "structure_after_r2SCAN": {"cell_angstrom": [10.5, 10.5, 28.0], "elements": "Si O O O O Si O Si O O O O O O O O Si O O O O Si Si O Si Si Si Si O O O O O O O O O Si O O O Si Si O O O Si O Si Si Si Si O O Si O O O O O O O Si Si O O Si Si O Si O O Hf O O O Hf O O Hf O Hf Hf Hf O O O Hf Hf Hf O O O O O O O O O O O Hf O Hf Hf O O O Hf Hf O Hf O Hf O O O O O Hf Hf O O O O O Hf O O O O Hf Hf O Hf O O O O O O O Hf Hf O O In O O O O Dy In Dy", "tags": "1111100110011010000000000111011101111111110010011001101101101011000000012121111111212112121212121221222211211111112122222122211122122111222212221111111111", "positions_angstrom": [[0.157, 1.309, 12.745], [5.06, 4.412, 13.979], [6.891, 2.905, 15.114], [2.729, 7.915, 11.071], [4.164, 0.405, 10.338], [8.188, 0.898, 6.884], [1.486, 5.811, 5.235], [4.89, 1.942, 10.854], [7.616, 5.76, 14.086], [5.612, 6.841, 7.231], [10.018, 4.666, 8.494], [8.294, 3.474, 10.153], [6.982, 7.712, 16.712], [2.063, 1.444, 7.855], [8.715, 9.029, 10.463], [3.98, 1.221, 5.906], [5.26, 0.381, 6.477], [0.76, 6.857, 7.55], [5.217, 0.581, 8.078], [10.128, 4.132, 5.988], [8.543, 2.496, 7.211], [6.962, 6.324, 8.03], [1.515, 7.2, 6.144], [6.756, 0.891, 6.072], [4.861, 9.972, 9.186], [1.954, 6.465, 11.227], [9.31, 2.222, 10.416], [5.318, 3.071, 14.969], [9.312, 0.175, 5.91], [3.582, 2.661, 11.368], [6.524, 4.682, 11.829], [2.97, 5.576, 12.164], [3.102, 7.544, 6.358], [7.562, 9.71, 12.814], [5.717, 2.971, 9.88], [10.172, 10.298, 12.257], [6.237, 9.391, 9.805], [0.994, 7.445, 13.677], [1.549, 10.459, 10.09], [10.243, 1.685, 9.177], [6.6, 5.44, 9.356], [7.035, 6.479, 17.73], [1.259, 4.335, 5.948], [4.125, 8.691, 8.493], [1.516, 5.759, 9.853], [7.865, 5.227, 7.165], [2.407, 1.551, 6.225], [4.305, 9.629, 12.77], [6.294, 5.376, 13.291], [0.943, 5.465, 8.371], [9.067, 4.085, 7.243], [7.725, 9.151, 9.185], [4.548, 1.884, 14.152], [0.387, 9.993, 7.774], [8.646, 10.115, 11.671], [1.596, 3.333, 15.038], [1.448, 0.438, 5.529], [8.343, 1.03, 10.942], [0.652, 8.132, 16.82], [7.754, 7.709, 8.463], [10.397, 2.48, 11.608], [8.077, 10.421, 8.229], [6.793, 4.132, 10.318], [-0.152, 9.003, 15.7], [0.643, 8.482, 5.591], [5.111, 9.277, 6.153], [0.287, 9.986, 6.151], [4.492, 8.036, 7.036], [2.027, 2.975, 5.491], [0.948, 0.635, 8.775], [1.867, 4.512, 7.451], [0.671, 6.703, 12.26], [8.211, 10.127, 20.997], [3.451, 5.193, 16.79], [4.33, 10.12, 22.484], [8.552, 3.088, 18.877], [9.751, 1.192, 18.491], [6.142, 1.297, 17.049], [8.652, 1.435, 16.76], [2.356, 3.377, 16.904], [4.581, 3.2, 16.406], [4.491, 8.359, 18.504], [0.376, 1.366, 22.094], [2.048, 10.076, 17.146], [7.096, 1.378, 20.714], [0.797, 10.292, 15.532], [5.95, 1.425, 11.926], [5.627, 1.373, 22.108], [2.163, 6.719, 16.879], [2.968, 6.611, 21.003], [5.729, 9.859, 18.348], [1.521, 10.113, 22.522], [8.813, 9.294, 15.935], [4.33, 6.615, 22.485], [3.117, 6.711, 18.82], [1.522, 6.611, 22.522], [6.478, 5.043, 17.17], [6.775, 6.627, 22.536], [1.525, 3.112, 22.521], [8.417, 6.255, 18.574], [4.38, 4.871, 20.52], [0.378, 8.364, 22.099], [4.376, 1.368, 20.522], [0.377, 4.864, 22.098], [2.487, 10.023, 11.758], [0.677, 10.418, 18.426], [4.333, 3.123, 22.477], [5.643, 6.915, 13.276], [7.214, 3.041, 17.154], [7.27, 10.134, 17.031], [3.261, 3.223, 18.807], [4.604, 1.387, 18.35], [8.946, 4.226, 16.564], [9.776, 4.683, 18.312], [9.623, 1.378, 20.51], [5.805, 3.099, 18.744], [9.627, 8.372, 20.515], [4.38, 8.363, 20.525], [9.58, 10.127, 22.468], [5.627, 4.873, 22.11], [8.213, 6.627, 21.003], [0.476, 2.735, 17.652], [7.098, 8.375, 20.717], [6.776, 3.124, 22.53], [6.773, 10.124, 22.527], [8.328, 10.284, 18.799], [4.711, 4.792, 18.398], [3.352, 8.448, 16.799], [1.849, 1.363, 20.706], [9.582, 6.621, 22.476], [1.007, 5.211, 17.533], [8.211, 3.128, 20.999], [2.966, 10.114, 21.005], [10.119, 7.977, 14.372], [5.74, 0.246, 13.504], [1.782, 1.148, 12.827], [9.625, 4.875, 20.514], [1.854, 8.362, 20.713], [7.098, 4.88, 20.719], [1.85, 4.863, 20.708], [9.725, 1.686, 13.96], [9.584, 3.123, 22.47], [5.629, 8.371, 22.112], [2.966, 3.115, 21.0], [6.292, 9.758, 15.152], [5.759, 6.697, 18.759], [10.046, 2.755, 15.576], [1.939, 8.74, 13.337], [2.988, 1.329, 16.993], [3.295, 10.081, 18.891], [1.954, 6.642, 14.732], [2.93, 3.447, 13.163], [3.762, 7.501, 13.052], [7.571, 7.942, 14.505]]}, "notes_on_the_results": {"known_limit": "Where our DFT code holds a lanthanide's 4f shell in the core, it uses pslibrary's PAW files with an added f projector. That projector was set by agreement with VASP, so a repeat in VASP isn't wholly independent. "}, "run_times": ["melt and quench of 2 cells with the learned potential PET-MAD, 64 runs (154 atoms): 1,740 to 5,097 s each on 4 vCPUs (AMD EPYC, Intel Xeon).", "r²SCAN relaxation in our DFT code, 128 runs (154 atoms): 79 to 1,364 s each on 16 vCPUs (AMD EPYC, Intel Xeon).", "HSE06 single point in our DFT code, 4 runs (154 atoms): 399 to 471 s each on 16 vCPUs (AMD EPYC)."]}